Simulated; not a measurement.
{"formula": "TlAgRe2O8", "space_group": "C2/m", "property": "effective masses", "method": {"name": "r²SCAN+rVV10 without spin–orbit coupling or phonons, as the bare bands' conductivity masses, averaged over each edge's carriers at 300 K", "program": "The DFT code and BoltzTraP2 26.3.1"}, "notes": ["A carrier's mass is the harmonic mean over directions.", "The distance to the next band is the least at one k-point, among the states within 0.1 eV of the edge.", "Spin–orbit coupling on its heavy atoms can change the masses markedly.", "Values are capped at 50 mₑ. A heavier mass is only rough, and the interpolation's noise can make it far too light.", "Coordinates of k are in the reciprocal axes of the conventional cell.", "The remaining notes are on the crystal's structure and ground state.", "r²SCAN+rVV10 puts Cu's and Ag's filled d levels too high, so such a compound's gap is typically 0.8 to 1.5 eV too narrow, and can close."], "caution": "Some of these results are doubtful; see the notes after them.", "structure": {"cell": {"a": 10.422, "b": 5.68, "c": 6.978, "beta": 112.49}, "sites": [["Tl", "2a", 0, 0, 0], ["Ag", "2d", 0, 0.5, 0.5], ["Re", "4i", 0.2189, 0, 0.6881], ["O", "4i", 0.1593, 0, 0.4198], ["O", "4i", 0.3985, 0, 0.788], ["O", "8j", 0.1546, 0.2464, 0.7685]], "relaxed_in": "r²SCAN+rVV10", "starting_structure": "a calculated one from the Alexandria database"}, "values": {"electron_mass_mₑ": 3.8, "electron_masses_by_direction_mₑ": {"at 18° from a": 2.6, "along b": 3.1, "at 18° from the normal to the ab plane": 12}, "electron_density_of_states_mass_mₑ": 10, "effective_density_of_conduction_states_at_300_K_per_cm3": 8.1e+20, "conduction_bottom_at": "near k = (0.27, 0.34, −0.26)", "distance_to_the_next_conduction_band_eV": 0.17, "hole_mass_mₑ": 16, "hole_masses_by_direction_mₑ": {"along b": 6.7, "at 23° from [101]": 34, "along [10−1]": "over 50"}, "hole_density_of_states_mass_mₑ": 23, "effective_density_of_valence_states_at_300_K_per_cm3": 2.7e+21, "valence_top_at": "zone-boundary point k = (0.5, 0.5, −0.5)", "distance_to_the_next_valence_band_eV": 0.12}, "ground_state": {"method": "r²SCAN+rVV10", "program": "dft", "energy_above_hull_meV_per_atom": 44, "magnetic_order": "none"}, "notes_on_the_results": {"notes": ["The conduction band comes within 0.02 eV of its bottom at the zone-boundary point k = (0.5, 0.5, 0) too.", "The valence band comes within 0.02 eV of its top at the zone-boundary point k = (0.5, 0.5, 0) too.", "Holes, whose edge lies at the zone-boundary point k = (0.5, 0.5, −0.5): 6.71 mₑ along b, 33.8 at 23° from [101] and 110 along [10−1], with a harmonic mean of 16.0. Their band comes within 0.02 eV of that edge at the zone-boundary point k = (0.5, 0.5, 0), where the gap counts as direct. Their density-of-states mass, with all bands and valleys, is 22.6 mₑ. At the edge's own wavevector, the next band lies 0.33 eV lower. Among the states within 0.1 eV of the edge, that vertical distance falls to about 0.12 eV.", "The remaining notes are on the crystal's structure and ground state.", "The crystal's relaxation moved far from the starting structure.", "The crystal's strongest bonds, judged by their lengths, formed layers before its relaxation, and now form a three-dimensional network."], "on_the_method": {"known_error": "We have no test on bands as narrow as its electrons' and holes', whose masses depend strongly on the functional, and whose real carriers often hop as small polarons."}}, "run_times": {"this_property": ["r²SCAN+rVV10 single point with band energies, 5 runs (12 atoms, 48 k-points): from 8 s (bands at 286 k-points) to 14 s (bands at 320 k-points) on 16 vCPUs (Intel Xeon), summing to 53 s.", "r²SCAN+rVV10 single point with band energies (12 atoms, 48 k-points, bands at 2 k-points): 10 s on 4 vCPUs (Intel Xeon).", "BoltzTraP2, band interpolation and Boltzmann transport (12 atoms, 5 bands, 599 irreducible k-points): 7 s on 4 vCPUs (AMD EPYC).", "Together these used 15 vCPU-minutes."]}}